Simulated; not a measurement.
{"formula": "Y2Ir3GaSi4", "space_group": "P-4m2", "property": "orbital make-up of the electronic states", "method": {"name": "r²SCAN, with Löwdin's projections of the states", "program": "our DFT code", "known_error": "In our tests on 61 crystals, our DFT code and VASP agreed within 0.05 eV on a centre and 1 point on a share nine times in ten, but another choice of orbitals often changes a share by 10 to 60% of itself, and typically moves a centre by 0.1 eV, or by 0.3 for an early metal's d and 0.7 for a metal's p."}, "notes": ["Our DFT code projects the states on free atoms' orbitals, made orthogonal by Löwdin's method, and our own script averages over energy, so counts and shares are approximate.", "A shell's centre is the mean energy of the middle 80% of its filled states, over all its element's atoms, and its marks are the means around their 10% and 90% points. Its count includes its share of the bonds, so a formally empty shell has one too.", "Energies are from the Fermi level, and states are counted down to −12 eV, or −17 for Y 4d, Ga 4s, Ga 4p and Si 3p. A shell may have gaps between its marks, so its centre is a mean and needn't be a level. Weight in a distant band can pull a mark far out, and the centre too.", "Densities of states are of both spins, and are converged to about 5%, except beside narrow peaks and in dips. Those at the Fermi level are averaged over about 0.1 eV, so beside a steep edge they take in its tail.", "The rest of the states lies in shells that aren't named, such as most elements' outer s, or in no orbital, as between the atoms. Most metals' empty p shells aren't projected on, so their neighbours' counts and shares take in part of that weight.", "The d shell of Y is wide enough to take in part of the neighbours' states, so its weight in the filled states and at the Fermi level can be too high.", "These states are calculated without spin–orbit coupling, which would split Ir 5d."], "values": {"filled_shells": {"Y 4d": {"electrons_per_atom": 2.1, "centre_eV": -2.86, "lower_mark_eV": -8.1, "upper_mark_eV": -0.4}, "Ir 5d": {"electrons_per_atom": 8.2, "centre_eV": -3.37, "lower_mark_eV": -5.9, "upper_mark_eV": -1.2}, "Ga 4s": {"electrons_per_atom": 1.0, "centre_eV": -8.12, "lower_mark_eV": -11.2, "upper_mark_eV": -2.8}, "Ga 4p": {"electrons_per_atom": 2.3, "centre_eV": -4.74, "lower_mark_eV": -9.5, "upper_mark_eV": -1.0}, "Si 3p": {"electrons_per_atom": 2.8, "centre_eV": -4.21, "lower_mark_eV": -7.7, "upper_mark_eV": -0.8}}, "states_at_the_fermi_level_per_eV_per_atom": 0.44, "mean_states_per_eV_per_atom_in_ranges_from_the_fermi_level": {"−1.5 to 0 eV": 0.54, "−0.3 to 0 eV": 0.46, "0 to 0.3 eV": 0.43, "0 to 1.5 eV": 0.31}, "shares_at_the_fermi_level_percent": {"Ir 5d": 30, "Y 4d": 26, "Si 3p": 25, "Ga 4p": 5, "Ga 4s": 1, "the rest": 12}, "states_at_the_fermi_level_per_eV_per_atom_of_its_element": {"Y 4d": 0.58, "Ir 5d": 0.45, "Ga 4s": 0.045, "Ga 4p": 0.24, "Si 3p": 0.28}}, "structure": {"cell": {"a": 4.083, "c": 10.1}, "sites": [["Y", "2g", 0, 0.5, 0.2559], ["Ir", "1a", 0, 0, 0], ["Ir", "2g", 0, 0.5, 0.6246], ["Ga", "1b", 0.5, 0.5, 0], ["Si", "1c", 0.5, 0.5, 0.5], ["Si", "1d", 0, 0, 0.5], ["Si", "2g", 0, 0.5, 0.8567]], "relaxed_in": "r²SCAN", "starting_structure": "a calculated one from the Alexandria database"}, "ground_state": {"method": "r²SCAN", "program": "our DFT code", "energy_above_hull_meV_per_atom": 87, "magnetic_order": "none"}, "notes_on_the_results": {"notes": ["Within 1.5 eV of the Fermi level the density of states, per eV and atom and averaged over about 0.1 eV, is highest (0.62) at −1.00 eV. Within 1.5 eV of the Fermi level it is lowest (0.22) at +1.35 eV."]}, "run_times": {"this_property": ["Our DFT code, r²SCAN single point with density of states (10 atoms, 324 k-points, 1,792-point k-mesh for the density of states): 27 s on 16 vCPUs (AMD EPYC)."]}}